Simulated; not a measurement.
{"formula": "LiCu2F5", "space_group": "Cmcm", "property": "effective masses", "method": {"name": "r²SCAN without spin–orbit coupling or phonons, as the bare bands' conductivity masses, averaged over each edge's carriers at 300 K", "program": "The DFT code and BoltzTraP2 26.3.1"}, "notes": ["A carrier's mass is the harmonic mean over directions.", "The distance to the next band is the least at one k-point, among the states within 0.1 eV of the edge.", "The masses are averaged over magnetic domains.", "Spin–orbit coupling splits a degenerate valence top, and can make the holes' density-of-states mass lighter.", "The moments are held in their order, which a real crystal may have lost at 300 K. Another order, even of nearly the same energy, can halve or double a heavy mass.", "Values are capped at 50 mₑ. A heavier mass is only rough, and the interpolation's noise can make it far too light.", "The remaining notes are on the crystal's structure and ground state.", "r²SCAN can choose the wrong magnetic order, or give one to a crystal that really has none."], "caution": "Some of these results are doubtful; see the notes after them.", "structure": {"cell": {"a": 3.802, "b": 10.285, "c": 9.775}, "sites": [["Li", "4c", 0, 0.1968, 0.25], ["Cu", "8f", 0, 0.1342, 0.5717], ["F", "4c", 0, 0.7839, 0.25], ["F", "8f", 0, 0.0753, 0.1095], ["F", "8f", 0, 0.3385, 0.0757]], "relaxed_in": "r²SCAN", "starting_structure": "a calculated one from the Materials Project"}, "values": {"electron_mass_mₑ": 7.6, "electron_masses_by_direction_mₑ": {"along a": 4.1, "along c": 7.1, "along b": "over 50"}, "electron_density_of_states_mass_mₑ": 7.4, "effective_density_of_conduction_states_at_300_K_per_cm3": 5e+20, "distance_to_the_next_conduction_band_of_its_spin_eV": 0.0, "hole_mass_mₑ": "over 50", "hole_masses_by_direction_mₑ": {"along a": 39, "along b": 42, "along c": "over 50"}, "hole_density_of_states_mass_mₑ": 29, "effective_density_of_valence_states_at_300_K_per_cm3": 3.9e+21, "distance_to_the_next_valence_band_of_its_spin_eV": 0.0}, "ground_state": {"method": "r²SCAN", "program": "dft", "energy_above_hull_meV_per_atom": 49, "magnetic_order": "antiferromagnetic"}, "notes_on_the_results": {"notes": ["Electrons: 4.14 mₑ along a, 7.13 along c and 71 along b, with a harmonic mean of 7.58. Their density-of-states mass, with all bands and valleys, is 7.39 mₑ. At the edge's own wavevector, the next band of its spin lies 0.08 eV higher. Among the states within 0.1 eV of the edge, that vertical distance falls to zero.", "Holes: 39.4 mₑ along a, 42.2 along b and 180 along c, with a harmonic mean of 55. Their density-of-states mass, with all bands and valleys, is 29.1 mₑ. Two bands of one spin meet at the edge, to within 5 meV.", "The gap of these bands, 1.42 eV, is well under HSE06's, 4.70, but HSE06 can overstate the gaps of such compounds, so either may be the nearer.", "The magnetic cell is twice as large as the crystal's primitive cell. That folds the bands, so the next band can be the same one, brought from another wavevector.", "The remaining notes are on the crystal's structure and ground state.", "Without a U, the gap in r²SCAN of a compound with moments on an open d shell can be several times too narrow."], "on_the_method": {"known_error": "We have no test on magnets or on bands as narrow as its electrons' and holes', whose masses depend strongly on the functional, and whose real carriers often hop as small polarons."}}, "run_times": {"this_property": ["r²SCAN single point with band energies, 6 runs (32 atoms, 108 k-points, spin-polarised): from 29 s (bands at 52 k-points) to 2.8 min (bands at 320 k-points) on 16 vCPUs (Intel Xeon), summing to 10 min.", "BoltzTraP2, band interpolation and Boltzmann transport (32 atoms, 16 bands, 363 irreducible k-points): 7 s on 4 vCPUs (AMD EPYC).", "Together these used 2.7 vCPU-hours."]}}